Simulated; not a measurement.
{"formula": "NdMnO3", "space_group": "Pnma", "property": "magnetic ground state among collinear orders", "method": {"name": "r²SCAN+U (U = 1.7 eV on Mn)", "program": "our DFT code", "known_error": "On oxides and halides with a U in our tests, it told rightly whether a magnet has a net moment or is an antiferromagnet in 158 of 184, missed measured ordered moments by 0.3 μB on average, and gave an order to 10 of 11 that really have none. Its competing phases and elements may have used one too. Put on one zero, their energies agreed within 0.13 meV per atom in nine of ten, but about one magnetic run in fifty ended in another state."}, "notes": ["The moments are spins alone, and a site's is that within a sphere whose radius is about 0.4 of its atom's shortest bond.", "A label such as O2 counts that element's sites, in the structure's order.", "Nd is calculated as trivalent, with its 4f electrons held in the core, so their moment and levels are left out. Its PAW file is pslibrary's, regenerated with an added f projector that was set by agreement with VASP.", "In our tests on oxides, the gap in r²SCAN with a U missed measured ones by 0.5 eV on average, and was about as often too wide as too narrow."], "caution": "Some of these results are doubtful; see the notes after them.", "values": {"magnetic_order_without_4f_moments": "ferromagnetic", "kind_of_order_is_decided_in_this_method": true, "net_moment_without_4f_moments_μB_per_formula_unit": 4.0, "magnetisation_without_4f_moments_T": 0.77, "site_moments_without_4f_moments_μB": {"Mn": 3.36, "O2": 0.03}, "list_of_orders": [{"order": "parallel spins", "energy_meV_per_magnetic_atom": 0}, {"order": "spins opposed in half of the Mn–Mn pairs at 3.80 Å, none at 3.99 Å and none at 5.44 Å", "energy_meV_per_magnetic_atom": 3.6}, {"order": "spins opposed in all of the Mn–Mn pairs at 3.80 Å, none at 3.99 Å and none at 5.44 Å", "energy_meV_per_magnetic_atom": 6.3}, {"order": "spins opposed in none of the Mn–Mn pairs at 3.80 Å, 1/4 at 3.99 Å and half at 5.44 Å", "energy_meV_per_magnetic_atom": 13.6}, {"order": "spins opposed in all of the Mn–Mn pairs at 3.80 Å, all at 3.99 Å and none at 5.44 Å", "energy_meV_per_magnetic_atom": 74}]}, "structure": {"cell": {"a": 5.852, "b": 7.594, "c": 5.436}, "sites": [["Nd", "4c", 0.071, 0.25, 0.4854], ["Mn", "4a", 0, 0, 0], ["O", "4c", 0.4769, 0.25, 0.5907], ["O", "8d", 0.1838, 0.5456, 0.7145]], "relaxed_in": "r²SCAN+U (U = 1.7 eV on Mn)", "starting_structure": "a measured one from the Crystallography Open Database"}, "measured": ["The measured magnetic order of its Mn atoms is antiferromagnetic, in an A-type pattern, by neutron diffraction, at low temperature (quoted by Mihalik et al., Physical Review B, 2017).", "A real order can be non-collinear, or repeat over a longer distance than any of the few arrangements that are calculated."], "ground_state": {"method": "r²SCAN+U", "program": "our DFT code", "energy_above_hull_meV_per_atom": 0}, "notes_on_the_results": {"notes": ["By their coarse meshes of k-points, the list's energies can be several meV off.", "The pairs that O bridges at over 140° are Mn–O–Mn at 3.80 Å (150°) and 3.99 Å (150°).", "This is the lowest state found from 18 collinear starts. The list's distances and energies, per Mn, are from rougher runs with fewer k-points, on the structure relaxed from parallel spins. With the two compared states relaxed and with the full k-points, the best other state of short period lies 5.6 meV per Mn higher. An order that turns over less often, as with two layers up and two down, lies closer to parallel spins, at +3.4 meV per Mn with the full k-points, but isn't counted as the best other state. The gap depends on the magnetic order: on the k-points of the final runs in r²SCAN+U, an order with opposed spins at +5.6 meV per Mn has a gap about 1.1 eV wider than the given order's. The list leaves out further states, from +26 up.", "The electrons with a U may settle in several states, and this is the lowest that a search found in this cell."]}}